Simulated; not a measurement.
{"formula": "Rh2TaIn", "space_group": "P4/mmm", "property": "Bader charges", "method": {"name": "r²SCAN, with Bader's analysis of the density", "program": "our DFT code", "known_error": "In our tests on over 100 crystals, our DFT code's and VASP's mean charges of an element differed by 0.01 e in the median, and by about 0.3 e at most, in perchlorates, where our DFT code's match a calculation with all the electrons."}, "notes": ["A Bader charge is not an oxidation state: in a salt it's usually smaller, and in an alloy it also counts how the atoms share the space.", "Our own script averages the atoms' charges, and gives any maximum of the density on a bond between two like atoms of a non-metal or metalloid to those atoms.", "Electrons between the atoms, as in an electride, count as an atom's unless the density has a maximum there.", "The values leave out spin–orbit coupling."], "structure": {"cell": {"a": 2.956, "c": 7.366}, "sites": [["Rh", "2g", 0, 0, 0.2412], ["Ta", "1c", 0.5, 0.5, 0], ["In", "1d", 0.5, 0.5, 0.5]], "relaxed_in": "r²SCAN", "starting_structure": "a calculated one from the Alexandria database"}, "values": {"mean_charges_e": {"Rh": -0.91, "Ta": 1.27, "In": 0.55}, "mean_basin_volumes_Å3": {"Rh": 17.8, "Ta": 13.4, "In": 15.4}}, "ground_state": {"method": "r²SCAN", "program": "our DFT code", "energy_above_hull_meV_per_atom": 1, "magnetic_order": "none"}, "run_times": {"this_property": ["Our DFT code, r²SCAN single point with Bader charges (4 atoms, 3,388 k-points): 20 s on 4 vCPUs (AMD EPYC)."]}}